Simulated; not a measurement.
{"formula": "C3H9IN6O", "space_group": "P-1", "property": "effective masses", "method": {"name": "r²SCAN+rVV10 without spin–orbit coupling or phonons, as the bare bands' conductivity masses, averaged over each edge's carriers at 300 K", "program": "The DFT code and BoltzTraP2 26.3.1"}, "notes": ["A carrier's mass is the harmonic mean over directions.", "The distance to the next band is the least at one k-point, among the states within 0.1 eV of the edge.", "A density-of-states mass gives the effective density of states at 300 K, and can lie under the conductivity mass where a band isn't parabolic.", "Spin–orbit coupling on its heavy atoms can change the masses markedly.", "Values are capped at 50 mₑ. A heavier mass is only rough, and the interpolation's noise can make it far too light.", "Coordinates of k are in the reciprocal axes of the conventional cell.", "The remaining notes are on the crystal's structure and ground state.", "In a crystal of molecules, the gap in r²SCAN+rVV10 was typically 35 to 45% narrower than by G₀W₀ in our tests.", "With spin–orbit coupling a gap in r²SCAN+rVV10 is usually too narrow, so it needn't be nearer the real one than the gap without."], "values": {"electron_mass_mₑ": 6.6, "electron_masses_by_direction_mₑ": {"at 13° from [1−10]": 3.2, "at 10° from [110]": 7.8, "normal to the ab plane": "over 50"}, "electron_density_of_states_mass_mₑ": 6.6, "effective_density_of_conduction_states_at_300_K_per_cm3": 4.2e+20, "conduction_bottom_at": "zone-boundary point k = (0, 0.5, −0.5)", "distance_to_the_next_conduction_band_eV": 0.11, "hole_mass_mₑ": 32, "hole_masses_by_direction_mₑ": {"at 6° from [11−1]": 16, "at 26° from a": 49, "at 25° from the normal to the ac plane": "over 50"}, "hole_density_of_states_mass_mₑ": 16, "effective_density_of_valence_states_at_300_K_per_cm3": 1.6e+21, "valence_top_at": "near k = (−0.57, 0.21, 0.2)", "distance_to_the_next_valence_band_eV": 0.06}, "structure": {"cell": {"a": 6.355, "b": 6.655, "c": 11.077, "alpha": 106.44, "beta": 95.16, "gamma": 108.7}, "sites": [["C", "2i", 0.0403, 0.3305, 0.1328], ["C", "2i", 0.2021, 0.1038, 0.2057], ["C", "2i", 0.2941, 0.2072, 0.0331], ["H", "2i", 0.0266, 0.7628, 0.707], ["H", "2i", 0.1174, 0.4752, 0.917], ["H", "2i", 0.1362, 0.0158, 0.3641], ["H", "2i", 0.1832, 0.5451, 0.7801], ["H", "2i", 0.2228, 0.595, 0.5574], ["H", "2i", 0.2725, 0.8487, 0.5768], ["H", "2i", 0.3246, 0.9151, 0.2873], ["H", "2i", 0.3896, 0.2705, 0.8729], ["H", "2i", 0.5105, 0.1026, 0.9272], ["O", "2i", 0.1661, 0.7156, 0.5873], ["N", "2i", 0.0609, 0.2215, 0.2178], ["N", "2i", 0.0996, 0.5586, 0.8539], ["N", "2i", 0.1544, 0.3239, 0.0381], ["N", "2i", 0.2114, -0.0065, 0.2873], ["N", "2i", 0.3218, 0.0944, 0.1137], ["N", "2i", 0.414, 0.2014, 0.9411], ["I", "2i", 0.3995, 0.2897, 0.6314]], "relaxed_in": "r²SCAN+rVV10", "starting_structure": "a measured one from the Crystallography Open Database"}, "ground_state": {"method": "r²SCAN+rVV10", "program": "dft", "energy_above_hull_meV_per_atom": 26, "magnetic_order": "none"}, "notes_on_the_results": {"notes": ["Electrons, whose edge lies at the zone-boundary point k = (0, 0.5, −0.5): 3.21 mₑ at 13° from [1−10], 7.84 at 10° from [110] and 64 normal to the ab plane, with a harmonic mean of 6.60. Their density-of-states mass, with all bands and valleys, is 6.59 mₑ. At the edge's own wavevector, the next band lies 0.28 eV higher. Among the states within 0.1 eV of the edge, that vertical distance falls to about 0.11 eV.", "Holes, whose edge lies at a point near k = (−0.57, 0.21, 0.2): 15.5 mₑ at 6° from [11−1], 48.8 at 26° from a and 120 at 25° from the normal to the ac plane, with a harmonic mean of 32.2. Their density-of-states mass, with all bands and valleys, is 16.1 mₑ. At the edge's own wavevector, the next band lies 0.14 eV lower. Among the states within 0.1 eV of the edge, that vertical distance falls to about 0.06 eV.", "The remaining notes are on the crystal's structure and ground state.", "Its volume ends 5% smaller than in the measured structure from which it began. The calculation leaves out thermal and zero-point expansion."], "on_the_method": {"known_error": "We have no test on crystals of molecules or on bands as narrow as its electrons' and holes', whose masses depend strongly on the functional, and whose real carriers often hop as small polarons."}}, "run_times": {"this_property": ["r²SCAN+rVV10 single point with band energies, 5 runs (40 atoms, 24 k-points): from 14 s (bands at 2 k-points) to 38 s (bands at 265 k-points) on 16 vCPUs, summing to 2.3 min.", "BoltzTraP2, band interpolation and Boltzmann transport (40 atoms, 9 bands, 307 irreducible k-points): 5 s on 4 vCPUs (Intel Xeon).", "Together these used 37 vCPU-minutes."]}}